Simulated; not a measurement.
{"formula": "LaV2Al20", "space_group": "Fd-3m", "property": "relaxed structure and ground state", "method": {"name": "PBE", "program": "dft", "in_general": "The crystal is relaxed with density functional theory in a plane-wave PAW code, using PBE, a GGA functional, with spin. DFT starts from a learned potential's guess (PET-MAD or PET-OMat) where that lies near the starting structure, and from the starting structure too where the guess goes far. A few collinear magnetic orders are tried wherever a moment survives, and the relaxation keeps the starting symmetry unless such an order lowers it. All this is at 0 K, for perfectly ordered crystals, without zero-point energy, spin–orbit coupling, a Hubbard U or long-range dispersion forces."}, "values": {"volume_Å3_per_atom": 16.9, "density_g_per_cm3": 3.33, "formation_energy_eV_per_atom": -0.212, "band_gap_eV": 0.0, "magnetic_order": "none"}, "structure": {"origin_choice": 2, "cell": {"a": 14.596}, "sites": [["La", "8a", 0.125, 0.125, 0.125], ["V", "16d", 0.5, 0.5, 0.5], ["Al", "16c", 0, 0, 0], ["Al", "48f", 0.4871, 0.125, 0.125], ["Al", "96g", 0.0586, 0.0586, 0.3263]], "relaxed_in": "PBE", "starting_structure": "a measured one from the Crystallography Open Database", "before_relaxation": {"space_group": "Fd-3m", "origin_choice": 2, "cell": {"a": 14.623}, "sites": [["La", "8a", 0.125, 0.125, 0.125], ["V", "16d", 0.5, 0.5, 0.5], ["Al", "16c", 0, 0, 0], ["Al", "48f", 0.4871, 0.125, 0.125], ["Al", "96g", 0.0586, 0.0586, 0.3264]]}}, "measured": ["Measured at 293 K: a = 14.623 Å (Kangas et al., Journal of Solid State Chemistry, 2012; COD 1562867). The relaxed volume is 0.6% smaller. In the measured cell, the relaxed fractional coordinates put every atom within 0.01 Å of its measured place."], "notes_on_the_results": {"notes": ["Relaxed LaV₂Al₂₀: space group Fd-3m, 46 atoms in the primitive cell, 16.90 Å³ per atom, 3.33 g/cm³", "Neighbours: La has 16 Al (4 at 3.16 and 12 at 3.24 Å). V has 12 Al (6 at 2.59 and 6 at 2.81 Å) [icosahedron]. Al1 has 12 Al at 3.13 Å and 2 La at 3.16 Å. Al2 has 2 V at 2.59 Å and 10 Al (2 at 2.72 and 8 at 2.85 Å). Al3 has 10 Al at 2.72 to 3.13 Å, 1 V at 2.81 Å and 1 La at 3.24 Å.", "Formation energy: −0.212 eV per atom, from double hcp La (space group P6_3/mmc), bcc V (space group Im-3m) and fcc Al (space group Fm-3m).", "Magnetism: no moments. No lower state came from starting with parallel or opposed spins.", "Band gap (PBE): none, so it is a metal. The density of states at the Fermi level, averaged over about 0.1 eV, is 0.36 per eV per atom."]}, "run_times": {"this_calculation": ["The learned potential PET-OMat, first guess at the structure, which DFT may not use (46 atoms): 14 s on 4 vCPUs (AMD EPYC).", "PBE single point, 2 runs (46 atoms): 8 s (4×4×4 k-mesh, light settings) and 18 s (16 k-points, spin-polarised) on 4 vCPUs (AMD EPYC).", "PBE single point, 5 runs: from 6 s (46 atoms, 5×5×5 k-mesh) to 38 s (92 atoms, 32 k-points, spin-polarised, light settings) on 16 vCPUs, summing to 83 s.", "PBE relaxation (46 atoms, 4×4×4 k-mesh, 5 steps): 24 s on 16 vCPUs (Intel Xeon).", "PBE single point with band energies (46 atoms, 4×4×4 k-mesh, bands at 32 k-points): 23 s on 16 vCPUs (Intel Xeon).", "Together these used 37 vCPU-minutes."]}}